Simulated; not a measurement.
{"formula": "Li3AlN2", "space_group": "Ia-3", "property": "point defect", "of": {"defect": "Al on Li's site"}, "method": {"name": "HSE06 supercell at one k-point, with the atoms held where r²SCAN left them after a search in PBEsol, and corrected for its size", "program": "VASP 6.6.1, with our DFT code for the band gap and the permittivities, and pydefect 0.10.1 for the correction"}, "notes": ["Charges from +2 to 0 were calculated, in a supercell of 96 atoms whose images lie 9.4 Å apart. There, at one mean-value k-point, away from Γ, VASP relaxed ten defect structures with PBEsol, and then, with r²SCAN, the best at each charge that the defect held. A relaxation stops, often at its first step in the second functional, once it is predicted to gain under 4 meV more in the first or 8 meV in the second, and that gain is counted. One that runs out of steps may have up to 50 meV left. The size correction (after Kumagai and Oba) uses a static permittivity of 9.0.", "Only the nearest neighbours are listed, so longer bonds may be left out.", "The remaining notes are on the crystal's structure and ground state.", "The gap in r²SCAN is typically 20 to 30% too narrow, by our tests."], "caution": "Some of these results are doubtful; see the notes after them.", "values": {"host_band_gap_eV": 4.15, "stable_charges": [2, 1, 0], "further_charges_may_be_stable": true, "transition_levels": [{"charges": "+2/+1", "above_valence_band_eV": null, "below_conduction_band_eV": null}, {"charges": "+1/0", "above_valence_band_eV": null, "below_conduction_band_eV": null}]}, "structure": {"cell": {"a": 9.425}, "sites": [["Li", "48e", 0.1112, 0.1515, 0.3757], ["Al", "16c", 0.1154, 0.1154, 0.1154], ["N", "8a", 0, 0, 0], ["N", "24d", 0.217, 0, 0.25]], "relaxed_in": "r²SCAN", "starting_structure": "a measured one from the Crystallography Open Database"}, "ground_state": {"method": "r²SCAN", "program": "our DFT code", "energy_above_hull_meV_per_atom": 0, "magnetic_order": "none"}, "notes_on_the_results": {"notes": ["VASP then ran HSE06 on three of the defect's structures and on the perfect cell, with the atoms held. Those are the states that were stable in r²SCAN or might become so, and the hybrid hasn't tested any other charge. The valence-band top is the perfect cell's highest level, moved by r²SCAN's step from its k-point to the true top, and the gap of 4.1 eV is HSE06's by our DFT code.", "A carrier that is widely spread in r²SCAN isn't shown to be localised in the hybrid. In so small a cell its exchange with itself and the size correction then make its level too deep, so that isn't settled.", "As the Fermi level rises through the gap, the defect's charge goes from +2 to +1, then 0. (+2/+1) isn't settled, and came out 3.77 eV above the valence-band top and 0.38 eV below the conduction-band bottom. (+1/0) isn't settled, and came out 4.09 eV above the valence-band top and 0.06 eV below the conduction-band bottom. No negative state was found to be stable in the gap.", "Counting from the valence-band top, the study from r²SCAN's energies, in the same gap, has (+2/+1) not settled; (+1/0) not settled. Not all of that study's levels are settled.", "At a charge of +2, it has 4 N at 1.92 Å, 4 Li at 2.38 to 2.43 Å and 1 Al at 2.53 Å, where Li had 4 N at 2.05 to 2.15 Å, 4 Li at 2.26 Å and 1 Al at 2.48 Å. At a charge of +1, with one unpaired electron and 35% of the atoms' spin on one Al, one Li and one N, it has 4 N at 1.97 to 2.02 Å, 4 Li at 2.34 to 2.44 Å and 1 Al at 2.61 Å, where Li had 4 N at 2.05 to 2.15 Å, 4 Li at 2.26 Å and 1 Al at 2.48 Å. At a charge of 0, it has 4 N at 2.03 to 2.11 Å and 4 Li at 2.32 to 2.47 Å, where Li had 4 N at 2.05 to 2.15 Å, 4 Li at 2.26 Å and 1 Al at 2.48 Å (of which 1 Al is now 2.71 Å away).", "At a charge of +1 the structure wasn't relaxed in the hybrid, and may spread the electron too far in so polar a crystal, so its level may be deeper.", "No run was made at a negative charge, since the search stops where PBEsol shows no level of the defect's own for more electrons, so such a state isn't ruled out.", "HSE06 often makes so wide a gap too narrow, by a few tenths of an eV or, in the widest, by over 2 eV, so levels may lie further from one edge or both than is given, and one just inside the true gap may be missed."], "on_the_method": {"known_error": "This sort of defect wasn't checked systematically, but donors' levels deeper than 0.1 eV were 0.3 eV from measured ones on average, and anion vacancies' 0.5 eV."}}, "run_times": {"this_property": ["Our DFT code, r²SCAN single point (48 atoms, 3×3×3 k-mesh): 11 s on 4 vCPUs (Intel Xeon Platinum 8488C).", "Our DFT code, HSE06 single point with band energies (48 atoms, 3×3×3 k-mesh, bands at 2 k-points): 88 s on 16 vCPUs (Intel Xeon).", "Our DFT code, r²SCAN single point with band energies (48 atoms, 4×4×4 k-mesh, bands at 4 k-points): 7 s on 16 vCPUs (Intel Xeon).", "Our DFT code, r²SCAN DFPT Γ-point phonons, permittivity and Born charges with their ground state (48 atoms, 3×3×3 k-mesh, further k-points of its own for the field's response): 2.5 min on 4 vCPUs (Intel Xeon 6975P-C).", "pydefect, finite-size charge corrections, 17 runs: 2 to 4 s each on 4 vCPUs (AMD EPYC), summing to 43 s.", "Its runs, timed or not, include those on the perfect crystal, and the semilocal search for the defect's structures."]}}